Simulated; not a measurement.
{"formula": "Ca2AgFeO3Se", "space_group": "P4/nmm", "property": "infrared spectrum", "method": {"name": "r²SCAN, from the harmonic vibrations at Γ and the Born charges, with those charges from Berry phases, and with the electronic permittivity in PBEsol+U (U = 3.5 eV on Fe)", "program": "dft", "known_error": "In our tests of r²SCAN on 200 measured infrared and Raman lines of 41 crystals, half of the frequencies were within 1.6% and nine in ten within 7%, soft ones worst, but no intensity was compared with a measurement; none of those tests was on a magnet."}, "notes": ["By symmetry, the optical modes are 6A1g + 2B1g + 8Eg, seen in Raman spectra alone; 6A2u + 7Eu, seen in infrared spectra alone; and B2u, seen in neither.", "Only a few kinds of bond are examined in naming a mode's motion, so it may also stretch others.", "The magnetic order has less symmetry than the atoms, and the modes are averaged over its domains, so any splitting that it causes is left out.", "The lines are at their harmonic, transverse frequencies, and a negative one is imaginary. Stability away from Γ wasn't calculated. Intensities are areas, averaged over directions and for a mole of the formula as it's written. A relative one has the largest as 100, and is null where symmetry forbids the line. Brackets give the direction of the field that is absorbed. Only the main shares of the kinetic energy are given.", "The remaining notes are on the crystal's structure and ground state.", "r²SCAN can choose the wrong magnetic order, or give one to a crystal that really has none."], "caution": "Some of these results are doubtful; see the notes after them.", "values": {"infrared_active_lines": 13, "strongest_line_cm-1": null, "as_calculated_for_the_unstable_structure": {"strongest_line_cm-1": 286, "its_intensity_km_per_mol": 1725, "total_intensity_km_per_mol": 6472, "highest_polar_longitudinal_frequency_cm-1": 744, "lines": [{"frequency_cm-1": -41, "symmetry": "Eu (⊥ c)", "relative_intensity": 43, "raman_active": false, "kinetic_energy": "Ca 59%, O 40%"}, {"frequency_cm-1": 32, "symmetry": "Eu (⊥ c)", "relative_intensity": 2, "raman_active": false, "kinetic_energy": "Ag 68%"}, {"frequency_cm-1": 44, "symmetry": "Eg", "relative_intensity": null, "raman_active": true, "kinetic_energy": "Ca 77%"}, {"frequency_cm-1": 48, "symmetry": "B1g", "relative_intensity": null, "raman_active": true, "kinetic_energy": "Ag 100%"}, {"frequency_cm-1": 70, "symmetry": "Eg", "relative_intensity": null, "raman_active": true, "kinetic_energy": "Se 35%, Ca 29%, O 22%"}, {"frequency_cm-1": 82, "symmetry": "A2u (∥ c)", "relative_intensity": 0, "raman_active": false, "kinetic_energy": "Ag 38%, Ca 21%, Fe 19%"}, {"frequency_cm-1": 91, "symmetry": "Eu (⊥ c)", "relative_intensity": 1, "raman_active": false, "kinetic_energy": "Se 68%, O 16%"}, {"frequency_cm-1": 118, "symmetry": "Eg", "relative_intensity": null, "raman_active": true, "kinetic_energy": "Se 54%, O 19%, Fe 19%"}, {"frequency_cm-1": 133, "symmetry": "A1g", "relative_intensity": null, "raman_active": true, "kinetic_energy": "Se 30%, Fe 28%, Ca 23%"}, {"frequency_cm-1": 162, "symmetry": "Eu (⊥ c)", "relative_intensity": 9, "raman_active": false, "kinetic_energy": "Ca 62%, O 31%"}, {"frequency_cm-1": 163, "symmetry": "A2u (∥ c)", "relative_intensity": 15, "raman_active": false, "kinetic_energy": "Se 60%, Ag 30%"}, {"frequency_cm-1": 167, "symmetry": "Eg", "relative_intensity": null, "raman_active": true, "kinetic_energy": "Ag 95%"}, {"frequency_cm-1": 179, "symmetry": "A1g", "relative_intensity": null, "raman_active": true, "kinetic_energy": "Se 60%, Fe 30%"}, {"frequency_cm-1": 190, "symmetry": "Eg", "relative_intensity": null, "raman_active": true, "kinetic_energy": "Ca 64%, O 18%"}, {"frequency_cm-1": 219, "symmetry": "Eu (⊥ c)", "relative_intensity": 10, "raman_active": false, "kinetic_energy": "Ca 40%, O 30%, Fe 30%"}, {"frequency_cm-1": 223, "symmetry": "A1g", "relative_intensity": null, "raman_active": true, "kinetic_energy": "Ca 73%"}, {"frequency_cm-1": 233, "symmetry": "A2u (∥ c)", "relative_intensity": 12, "raman_active": false, "kinetic_energy": "Ca 70%, Fe 23%"}, {"frequency_cm-1": 245, "symmetry": "B1g", "relative_intensity": null, "raman_active": true, "kinetic_energy": "O 100%"}, {"frequency_cm-1": 245, "symmetry": "B2u", "relative_intensity": null, "raman_active": false, "kinetic_energy": "O 100%"}, {"frequency_cm-1": 249, "symmetry": "Eg", "relative_intensity": null, "raman_active": true, "kinetic_energy": "O 69%, Ca 23%"}, {"frequency_cm-1": 262, "symmetry": "A2u (∥ c)", "relative_intensity": 4, "raman_active": false, "kinetic_energy": "Ca 67%, O 17%"}, {"frequency_cm-1": 286, "symmetry": "Eu (⊥ c)", "relative_intensity": 100, "raman_active": false, "kinetic_energy": "O 66%, Fe 31%"}, {"frequency_cm-1": 287, "symmetry": "Eg", "relative_intensity": null, "raman_active": true, "kinetic_energy": "O 63%, Fe 33%"}, {"frequency_cm-1": 302, "symmetry": "A1g", "relative_intensity": null, "raman_active": true, "kinetic_energy": "Ca 92%"}, {"frequency_cm-1": 393, "symmetry": "A2u (∥ c)", "relative_intensity": 46, "raman_active": false, "kinetic_energy": "O 64%, Fe 29%"}, {"frequency_cm-1": 454, "symmetry": "A1g", "relative_intensity": null, "raman_active": true, "kinetic_energy": "O 79%"}, {"frequency_cm-1": 567, "symmetry": "Eu (⊥ c)", "relative_intensity": 67, "raman_active": false, "kinetic_energy": "O 95%", "motion": "stretches Fe–O"}, {"frequency_cm-1": 567, "symmetry": "Eg", "relative_intensity": null, "raman_active": true, "kinetic_energy": "O 95%", "motion": "stretches Fe–O"}, {"frequency_cm-1": 683, "symmetry": "A2u (∥ c)", "relative_intensity": 64, "raman_active": false, "kinetic_energy": "O 88%", "motion": "stretches Fe–O"}, {"frequency_cm-1": 685, "symmetry": "A1g", "relative_intensity": null, "raman_active": true, "kinetic_energy": "O 88%", "motion": "stretches Fe–O"}]}}, "structure": {"origin_choice": 2, "cell": {"a": 3.877, "c": 16.014}, "sites": [["Ag", "2a", 0.75, 0.25, 0], ["Ca", "2c", 0.25, 0.25, 0.2136], ["Ca", "2c", 0.25, 0.25, 0.4191], ["Fe", "2c", 0.25, 0.25, 0.6747], ["O", "2c", 0.25, 0.25, 0.5577], ["O", "4f", 0.75, 0.25, 0.3053], ["Se", "2c", 0.25, 0.25, 0.8755]], "relaxed_in": "r²SCAN", "starting_structure": "a calculated one from the Open Quantum Materials Database"}, "ground_state": {"method": "r²SCAN", "program": "dft", "energy_above_hull_meV_per_atom": 26, "magnetic_order": "antiferromagnetic"}, "notes_on_the_results": {"notes": ["Those differ slightly, which adds to the error of any difference between the runs, and can by itself fail a check.", "HSE06 gave no electronic permittivity. The response to a field didn't converge with the k-points of our usual mesh, and no finer one was run. So PBEsol stood in for HSE06, with a U of 3.5 eV on Fe. In our tests PBEsol+U's value was 8 to 34% above HSE06's in seven magnets, and 81% in one with a narrow gap, so it doesn't compare well with another crystal's in HSE06.", "No line or strength counts as a value, since the structure is unstable.", "The Born charges, as means over directions and each element's atoms, are 0.98 for Ag, 2.66 for Ca, 3.89 for Fe, −2.68 for O and −2.14 for Se. A line's dipole needn't follow from the mean Born charges, since their principal values run from 2.29 to 3.51 for Ca and from −4.28 to −1.73 for O.", "An imaginary frequency means that in r²SCAN the crystal would distort along that vibration. Moving the atoms along the vibration at 41i cm⁻¹ would lower the space group to Aem2 or Pmn2_1, or further, depending on how its components are combined.", "The remaining notes are on the crystal's structure and ground state.", "Without a U, the gap in r²SCAN of a compound with moments on an open d shell can be several times too narrow."]}, "run_times": {"this_property": ["r²SCAN finite-difference Γ-point phonons with their ground state (32 atoms, 32 k-points, spin-polarised): 8.5 min on 16 vCPUs (AMD EPYC).", "r²SCAN single point with Berry-phase polarisation, 21 runs (32 atoms, 72 k-points, spin-polarised): 21 to 77 s each on 16 vCPUs, summing to 17 min.", "HSE06 single point (32 atoms, 16 k-points, spin-polarised): 2.6 min on 16 vCPUs (Intel Xeon).", "HSE06 DFPT permittivity and Born charges with their ground state (32 atoms, 16 k-points, spin-polarised): 42 min on 32 vCPUs (Intel Xeon).", "PBEsol+U single point (32 atoms, 18 k-points, spin-polarised): 49 s on 4 vCPUs (Intel Xeon).", "PBEsol+U single point (32 atoms, 100 k-points, spin-polarised): 26 s on 16 vCPUs (AMD EPYC).", "PBEsol+U single point with band energies, 2 runs (32 atoms, 100 k-points, spin-polarised): 24 s (bands at 8 k-points) and 37 s (bands at 38 k-points) on 16 vCPUs (AMD EPYC).", "PBEsol+U DFPT permittivity and Born charges with their ground state (32 atoms, 16 k-points, spin-polarised): 3.9 min on 16 vCPUs (AMD EPYC).", "PBEsol+U DFPT permittivity and Born charges with their ground state (32 atoms, 50 k-points, further k-points of its own for the field's response, spin-polarised): 6.8 min on 16 vCPUs (Intel Xeon).", "Together these used 33 vCPU-hours."]}}